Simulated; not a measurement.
{"formula": "PbReO4I", "space_group": "Pmn2_1", "property": "electric field gradients and quadrupole couplings", "method": {"name": "r²SCAN", "program": "dft", "known_error": "In our tests on 74 crystals, 83 quadrupole couplings of various elements lay typically 10% from the measured ones, and within 25% four times in five, though small ones can be far off."}, "notes": ["The gradients are for atoms at rest. Vzz is the tensor's principal value of largest size. A coupling is the size of eQVzz/h, for the isotope's tabulated quadrupole moment Q (Stone, IAEA, INDC(NDS)-0833, 2021). A site's number counts its element's sites in the structure's order. The gradients are calculated with harder PAW data than usual, which can change the gradients at elements other than Re by about a tenth.", "Spin–orbit coupling is left out, which can move the gradients at and beside Pb, Re and I. In our tests it moved some heavy elements' by next to nothing, and Bi's in Bi₂Se₃ by over half.", "The remaining notes are on the crystal's structure and ground state.", "The gap in r²SCAN is typically 20 to 30% too narrow, by our tests.", "With spin–orbit coupling a gap in r²SCAN is usually too narrow, so it needn't be nearer the real one than the gap without."], "caution": "Some of these results are doubtful; see the notes after them.", "structure": {"cell": {"a": 5.997, "b": 9.935, "c": 4.806}, "sites": [["Pb", "2a", 0, 0.199, 0], ["Re", "2a", 0, 0.6167, -0.0366], ["O", "2a", 0, 0.4515, 0.8499], ["O", "2a", 0, 0.6153, 0.3194], ["O", "4b", 0.2399, 0.6994, 0.8524], ["I", "2a", 0, 0.9579, 0.4295]], "relaxed_in": "r²SCAN", "starting_structure": "a calculated one from the Open Quantum Materials Database"}, "values": {"sites": {"Pb": {"Vzz_1e21_V_per_m2": -8.41, "asymmetry": 0.9}, "Re": {"Vzz_1e21_V_per_m2": 8.94, "asymmetry": 0.02, "Vzz_axis": "towards a neighbouring O", "isotope": "187Re", "quadrupole_coupling_size_MHz": 419, "highest_NQR_line_MHz": 126}, "O1": {"Vzz_1e21_V_per_m2": 3.48, "asymmetry": 0.26, "isotope": "17O", "quadrupole_coupling_size_MHz": 2.15, "highest_NQR_line_MHz": 0.638}, "O2": {"Vzz_1e21_V_per_m2": 2.51, "asymmetry": 0.06, "isotope": "17O", "quadrupole_coupling_size_MHz": 1.55, "highest_NQR_line_MHz": 0.465}, "O3": {"Vzz_1e21_V_per_m2": 4.43, "asymmetry": 0.08, "isotope": "17O", "quadrupole_coupling_size_MHz": 2.74, "highest_NQR_line_MHz": 0.821}, "I": {"Vzz_1e21_V_per_m2": 15.2, "asymmetry": 0.83, "isotope": "127I", "quadrupole_coupling_size_MHz": 253, "highest_NQR_line_MHz": 68.7}}}, "ground_state": {"method": "r²SCAN", "program": "dft", "energy_above_hull_meV_per_atom": 19, "magnetic_order": "none"}, "notes_on_the_results": {"notes": ["Among the atoms of Re, Vzz lies along 2 different directions.", "By Löwdin's projections, Re's d orbitals hold 4.58 electrons, and dxy + dx²−y² − (dxz + dyz)/2 − dz² is 0.00, with z along the axis of Vzz. These counts move charge from anions to cations, so they compare only between sites with like neighbours, and to about 0.03 electron. A positive imbalance makes Vzz more positive, but uneven p orbitals, which aren't counted, often outweigh it.", "Where the asymmetry is near 1, Vzz's sign and axis say little.", "The remaining notes are on the crystal's structure and ground state.", "The crystal's relaxation moved far from the starting structure."]}, "run_times": {"this_property": ["r²SCAN single point with electric field gradients (14 atoms, 144 k-points, 800 eV cutoff): 86 s on 4 vCPUs (Intel Xeon).", "r²SCAN single point (14 atoms, 144 k-points): 61 s on 4 vCPUs (Intel Xeon).", "Together these used 9.8 vCPU-minutes."]}}